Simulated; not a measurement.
{"formula": "LiMgHgF6", "space_group": "C2/c", "property": "refractive index and optical absorption", "method": {"name": "r²SCAN by independent particles, moved to HSE06's gap, without excitons, local fields, phonons or spin–orbit coupling", "program": "dft", "known_error": "We have no test on magnets, and in our tests on 54 other crystals with direct gaps over 1.2 eV, it missed the refractive index measured below the gap by 3% on average."}, "notes": ["The onsets share the error of HSE06's gap. We have no test on such magnets, and in our tests on 44 magnetic insulators of 3d metals HSE06 missed the measured gap by 0.7 eV on average.", "The remaining notes are on the crystal's structure and ground state.", "r²SCAN can choose the wrong magnetic order, or give one to a crystal that really has none."], "caution": "Some of these results are doubtful; see the notes after them.", "values": {"refractive_index_at_long_wavelengths": 2.2, "electronic_permittivity": 4.85, "refractive_index_at_589_nm": 0.8, "refractive_index_at_589_nm_by_polarisation": {"at 19° from c": 0.63, "along b": 0.31, "at 21° from a": 1.59}, "birefringence_at_long_wavelengths": 0.309, "birefringence_at_589_nm": 1.274, "abbe_number": null, "onset_of_direct_absorption_at_1_per_μm_eV": 1.58, "onset_above_band_gap_eV": 0.01, "onset_of_direct_absorption_at_10_per_μm_eV": 1.59, "direct_absorption_at_589_nm_per_μm": 35, "efficiency_of_an_ideal_solar_cell_0.5_μm_thick_by_direct_absorption_percent": 30.5}, "structure": {"cell": {"a": 5.142, "b": 8.906, "c": 9.325, "beta": 92.21}, "sites": [["Li", "4e", 0, 0.3335, 0.25], ["Mg", "4e", 0, 0.6758, 0.25], ["Hg", "4a", 0, 0, 0], ["F", "8f", 0.1563, 0.4921, 0.8673], ["F", "8f", 0.1734, 0.1615, 0.8698], ["F", "8f", 0.1906, 0.1873, 0.3575]], "relaxed_in": "r²SCAN", "starting_structure": "a calculated one from the Alexandria database"}, "ground_state": {"method": "r²SCAN", "program": "dft", "energy_above_hull_meV_per_atom": 49, "magnetic_order": "antiferromagnetic"}, "notes_on_the_results": {"notes": ["Every transition is moved up by 1.06 eV, which makes the least direct gap 1.58 eV, as in HSE06. That is also its band gap, to within 0.02 eV.", "The transition across r²SCAN's least direct gap is weak: its Kane energy 2|p|²/m is 0.09 eV, as a mean over polarisations. No transition at that point up to 3.0 eV higher has a mean Kane energy of 1 eV. But absorption is strong just above that gap, so the transition across the least direct gap doesn't describe the edge.", "The polarisations' onsets lie close together: their spread, from where one reaches 1 per μm to where all do, is 0.08 eV.", "Up to 9 eV, the mean ε₂, smoothed by 0.1 eV, has 5 peaks, of which the lowest in energy and the most prominent are 13 at 1.7 eV, 1.9 at 3.1 eV, 1.8 at 4.2 eV and 2.8 at 4.7 eV.", "Light of 589 nm lies above the direct gap, so the index there is the real part of a complex one, which we haven't tested and which can change fast with the wavelength. The mean index doesn't rise from 656 nm to 486, where it is 1.91 and 1.30, so it has no Abbe number.", "The mean indices, the absorption, its onsets and the efficiency are from n and k averaged over the three principal polarisations, whose permittivities are the eigenvalues of the complex tensor. The electronic permittivity is the mean of those eigenvalues in the static limit, and so needn't be the mean index squared. At 589 nm the three polarisations have indices of 0.31, 0.42 and 1.66, and coefficients 4πk/λ of 24, 38 and 42 per μm. The principal polarisations aren't all linear here, so their indices differ from those of linear ones, which give the birefringence. Where the polarisations differ much, a real film or powder can be far from their mean, depending on its grains' size and orientation. For the second polarisation, ε₁ is negative, and a flat face would reflect 67% of the light, so the coefficient says how fast light dies away inside the crystal, and not how much of a beam is absorbed. Strong transitions at lower photon energies push at least one polarisation's ε₁ near or below zero there. Local fields and those transitions' lifetimes would move and weaken that resonance, so the values at this wavelength are only rough.", "Sunlight (AM1.5G) offers 26.5 mA/cm² above the band gap of 1.57 eV, of which a film 500 nm thick on a mirror, with no reflection at its front, absorbs 26.0. With only the radiative loss of a perfect absorber with that gap, a film's efficiency would be 30.5%. That is as uncertain as the absorption near the edge.", "The shift exceeds the gap that it corrects, so the strength of the absorption near the edge is uncertain. Where that absorption is strong, the index is uncertain too, even at long wavelengths. In a magnet one shift for all transitions is crude, and those within an ion's own shell, which colour many such crystals, are missing. If p, d or f levels of Hg form a band edge, spin–orbit coupling mixes them, which can brighten a weak or forbidden transition, though not one that parity forbids.", "The remaining notes are on the crystal's structure and ground state.", "The crystal's relaxation began in space group P-31c with 18 atoms in the primitive cell, and didn't keep that symmetry.", "Against the structure on which the magnetic orders were first compared, the lowest one's relaxation strains the crystal by up to 2.4% and shifts atoms by up to 0.15 Å.", "In r²SCAN, a gap as narrow as this crystal's is often half the real one, or less."]}, "run_times": {"this_property": ["HSE06 single point with band energies (36 atoms, 16 k-points, bands at 7 k-points, spin-polarised): 2.6 min on 16 vCPUs (Intel Xeon).", "r²SCAN single point with independent-particle optics (36 atoms, 384 k-points, 247 bands, k·p interpolation between the k-points, spin-polarised): 10 min on 16 vCPUs (Intel Xeon).", "r²SCAN single point with independent-particle optics (36 atoms, 384 k-points, 1 k-point for the optics, 45 empty bands, spin-polarised): 57 s on 16 vCPUs (AMD EPYC).", "Together these used 3.7 vCPU-hours."]}}